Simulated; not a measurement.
{"fragment": "BC", "formula": "BC", "face": "Al₃Ti(110)", "about": "Part of a survey of atoms and small clusters of C, B, Si and P, some with N or O, which a precursor or co-reactant might leave in the thermal atomic layer deposition of Al3Ti on itself. The slab was cut from the crystal at rev-vdW-DF2's lattice (a = 3.833, c = 8.610 Å), and is 8.1 Å thick, with its lowest 57% of atoms held and Al outermost. In rev-vdW-DF2 it had the lowest surface energy of 23 endings of 9 low-index faces that aren't polar, each in its smallest cell, at chemical potentials midway between those of the film's equilibria with its two neighbouring solids. In rev-vdW-DF2's tests of this slab with Cl, CO and an adatom, a finer k-mesh than the energies' moved an energy of adsorption by up to 0.03 eV (1.9%), a wider cell (where the site was the same) by 0.007 eV (0.5%), and more held layers by 0.07 eV (4.5%), where the percentages are of those energies' mean size.", "method": "Plane-wave PAW DFT. rev-vdW-DF2 made the structures and vibrations, from starts that learned potentials proposed, and r²SCAN+rVV10, optB88-vdW and RPBE are single points on those structures. optB88-vdW is close kin to rev-vdW-DF2, so their agreement shows little, and RPBE has no dispersion, so it binds large fragments too weakly. A star marks what is adsorbed. Each fragment is alone in its cell on a clean face, where a film that grows is crowded and rough. Energies are electronic, with no zero-point energy unless they say so. The slab is Al66Ti18, with its lowest 48 atoms held, in a cell of 1.40 nm² by 22.5 Å, with a dipole correction. Its k-mesh is 2×2 shifted for structures and 3×3 shifted for energies, which are extrapolated from a Gaussian smearing of 0.2 eV. Each energy had a search for lower electronic states. rev-vdW-DF2's also tested for a magnet, and the other methods have spin only where it found one. Free molecules and solids were relaxed in rev-vdW-DF2 too, in cells and meshes of their own, and each method has one cutoff for them and the slab. Atoms count as bonded within 1.22 times the sum of their covalent radii plus 0.1 Å, and hollows of different stacking aren't told apart. Wavenumbers are with the slab held still, so by the reduced mass the stretch of a bond to one of its atoms is too low, by up to about half where that atom is much the lighter.", "search": "The learned potential PET-MAD relaxed 40 starts, which were made by docking it at random sites. It then tried 16 changes to the lowest. Another learned potential relaxed 48 more starts. DFT relaxed 3 of the proposed structures.", "known_errors": ["Against 9 binding energies of H, O and small molecules on Ru, Rh and Ir, derived from measurements, the mean absolute error was 0.33 eV (29% of the mean size) in rev-vdW-DF2, 0.49 (43%) in r²SCAN+rVV10, 0.33 (29%) in optB88-vdW and 0.29 (25%) in RPBE. In rev-vdW-DF2, all of them were too strong. RPBE's error is mostly that of NH₃ and two alkanes, which it binds too weakly or not at all. In rev-vdW-DF2, 7 differences between them of over 0.2 eV (0.61 on average) were 25% off, and 100% had the right sign. So rev-vdW-DF2 missed our pass mark (0.2 eV and 25%, with differences under 50% off and 85% right in sign). Trends between faces are barely tested. No measured case had a halogen, a precursor or a large ligand, or was on Mo or a compound.", "No measured case had B, Si, P, a bare cluster or a C–C scission, and the error in an energy of formation grows with each atom.", "A random 75 early fragments were searched again, about three times as hard and from another seed. In rev-vdW-DF2 that found a state over 0.1 eV lower (3% of a mean formation energy) in 6 of them, by at most 0.8 eV. The larger ones among them had had about 50 to 65 starts on PET-MAD, where later ones have 112."], "formation_energy_eV": {"reaction": "BH3(g) + CH4(g) → BC* + 3.5 H2(g)", "rev-vdW-DF2": 0.72, "r²SCAN+rVV10": 0.95, "optB88-vdW": 0.77, "RPBE": 1.29, "range": "0.57 eV, 61% of their mean size (0.23 eV without RPBE)", "signs": "agree"}, "in_rev-vdW-DF2": {"bonded": "B to 3 Al and 1 Ti; C to 3 Al and 1 Ti", "bonds_to_the_slab_Å": {"B1–Al(s)": [2.07, 2.32, 2.32], "B1–Ti(s)": [2.43], "C2–Al(s)": [1.99, 2.16, 2.17], "C2–Ti(s)": [2.17]}, "own_bonds_Å": {"B1–C2": 1.53}, "bader_charge_e": -3.24, "bader_charges_e": {"B1": -0.66, "C2": -2.58}, "work_function_eV": {"clean": 4.3, "with_it": 4.27}, "d_band_centre_of_the_bonded_atoms_when_clean_eV": 1.23, "largest_move_of_a_slab_atom_Å": 0.52, "wavenumbers_cm-1": "317 369 472 478 599 951", "poses_and_their_eV_above_it_on_the_structures_mesh": [["B to 3 Al and 1 Ti; C to 3 Al and 1 Ti", 0.0], ["B to 2 Al and 1 Ti; C to 2 Al and 1 Ti", 0.4], ["B to 1 Al and 1 Ti; C to 2 Al and 1 Ti", 0.4]], "structure_Å": "B1 0.00 0.00 0.36; C2 -1.51 0.00 0.17; Ti(s) 1.98 0.00 -1.06; Al(s) -0.62 0.00 -1.62; Al(s) 0.74 -2.18 0.09; Al(s) 0.74 2.18 0.09; Ti(s) -3.27 0.00 -1.10; Al(s) -1.98 2.11 0.10; Al(s) -1.98 -2.11 0.10"}, "run_times": ["a search for a fragment's poses with the learned potential PET-MAD (86 atoms): 232 s on 16 vCPUs (Intel Xeon).", "relaxations with a learned potential, and not DFT (86 atoms): 5 s on one shared H100.", "rev-vdW-DF2 relaxation of a slab, 4 runs (84 to 86 atoms): 22 to 96 s each on 16 vCPUs (AMD EPYC, Intel Xeon).", "rev-vdW-DF2 single point on a slab, with a search for lower electronic states, 3 runs (84 to 86 atoms): 23 to 464 s each on 16 vCPUs (AMD EPYC, Intel Xeon).", "r²SCAN+rVV10 single point on a slab, with a search for lower electronic states, 2 runs (84 to 86 atoms): 110 to 332 s each on 16 vCPUs (AMD EPYC, Intel Xeon).", "optB88-vdW single point on a slab, with a search for lower electronic states, 2 runs (84 to 86 atoms): 43 to 49 s each on 16 vCPUs (AMD EPYC, Intel Xeon).", "RPBE single point on a slab, with a search for lower electronic states, 2 runs (84 to 86 atoms): 31 to 45 s each on 16 vCPUs (AMD EPYC, Intel Xeon).", "rev-vdW-DF2 force constants of an adsorbate by finite differences in the DFT code (86 atoms): 267 s on 16 vCPUs (Intel Xeon)."]}